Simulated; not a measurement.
{"formula": "Ti6Ga5Al", "space_group": "C2/m", "property": "Bader charges", "method": {"name": "r²SCAN, with Bader's analysis of the density", "program": "our DFT code", "known_error": "In our tests on over 100 crystals, our DFT code's and VASP's mean charges of an element differed by 0.01 e in the median, and by about 0.3 e at most, in perchlorates, where our DFT code's match a calculation with all the electrons."}, "notes": ["Sites are numbered by element in the order of the structure's list, and are given only where an element's atoms differ by 0.05 e or more.", "A Bader charge is not an oxidation state: in a salt it's usually smaller, and in an alloy it also counts how the atoms share the space.", "Our own script averages the atoms' charges, and gives any maximum of the density on a bond between two like atoms of a non-metal or metalloid to those atoms.", "Electrons between the atoms, as in an electride, count as an atom's unless the density has a maximum there."], "structure": {"cell": {"a": 13.722, "b": 5.586, "c": 4.86, "beta": 90.25}, "sites": [["Ti", "4g", 0, 0.249, 0], ["Ti", "8j", 0.1676, 0.2495, 0.3307], ["Ga", "2c", 0, 0, 0.5], ["Ga", "4i", 0.1662, 0, 0.8316], ["Ga", "4i", 0.3352, 0, 0.171], ["Al", "2d", 0, 0.5, 0.5]], "relaxed_in": "r²SCAN", "starting_structure": "a calculated one from the Alexandria database"}, "values": {"mean_charges_e": {"Ti": 0.92, "Ga": -1.06, "Al": -0.21}, "charges_of_unlike_sites_e": {"Ga1": -1.2, "Ga2": -0.96, "Ga3": -1.1}, "mean_basin_volumes_Å3": {"Ti": 12.1, "Ga": 19.5, "Al": 16.1}}, "ground_state": {"method": "r²SCAN", "program": "our DFT code", "energy_above_hull_meV_per_atom": 2, "magnetic_order": "none"}, "run_times": {"this_property": ["Our DFT code, r²SCAN single point with Bader charges (12 atoms, 480 k-points): 15 s on 16 vCPUs (AMD EPYC)."]}}